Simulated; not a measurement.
{"material": "amorphous SiO₂/largely crystalline HfO₂ with an oxide layer of 75% Ag and 25% Be", "family": "dipole layers between amorphous silica and largely crystalline hafnia", "design": {"dopant": "Be", "codopant": "Ag", "share": 75}, "added_cations_1e14_per_cm2": {"Ag": 5.44, "Be": 1.81}, "method": "Learned potentials made this structure. NEP89 quenched the two films, and PET-MAD relaxed them, and then, with every mass set to 25 u, melted the middle of the stack at 5000 K, held it at 3200 K for 4.5 ps, cooled it to 1400 K in 9 ps and then to 100 K, and relaxed it. r²SCAN at 500 eV (PAW, Γ point, dipole correction) then relaxed it for up to 12 steps, towards 0.12 eV/Å. Atoms tagged 0 stayed where the potentials put them, and those tagged 2 moved as one body. The undoped stacks' and crystalline oxides' values were calculated beforehand in the DFT code, with the same PAW files. A threshold shift is the vacuum step of a blank, which is the same stack with a layer of HfO₂, less this stack's.", "check_against_measurements": "This method missed its check: for six elements, differences between mean shifts were 0.32 V off, where 0.25 was allowed and predicting no change gives 0.44. That supports a large change's direction, and not its size. The other quantities are unchecked. No measured shift was compared for Ag. No measured shift was compared for Be.", "limits": "There is no silicon channel, gate metal or fixed charge, and the layer was put at the interface by hand. The potentials have no explicit long-range electrostatics. PET-MAD's energies favour large dipoles more than r²SCAN's do, so it probably exaggerates differences between layers. The slab's free faces can set its gap. The melt's height is fixed by an assumed volume for each oxide, which the added thickness mostly repeats.", "note": "This is one small glass. Its step scatters from glass to glass by 0.6 to 1.2 V, depending on the layer, so only the mean of many is a prediction. A state's shares are as the DFT code divides it among the atoms, and another division would give other shares.", "zero_of_the_shifts": "The blank only adds HfO₂ to HfO₂, which should shift nothing, yet its vacuum step lies 0.26 ± 0.05 V from that of the stack with no layer, for an unknown cause. So the zero of these shifts is unsure by about that much, and those from the blank were mostly more negative than the measured ones.", "threshold_shift_of_all_cells_V": {"mean": -0.872, "standard_error": 0.078, "cells": 122, "mean_from_the_stack_with_no_layer": -0.612}, "left_out_of_the_mean_because": "the gap was under 0.2 eV", "r2SCAN": {"vacuum_step_hafnia_less_silica_eV": -3.484, "slab_gap_eV": 0.05, "highest_filled_state_shares": {"Si": 0.06, "O": 0.93, "Hf": 0.0, "Ag": 0.01, "Be": 0.0}, "lowest_empty_state_shares": {"Si": 0.01, "O": 0.4, "Hf": 0.04, "Ag": 0.54, "Be": 0.0}, "threshold_shift_V": 1.883, "largest_force_left_eV_per_angstrom": 0.088, "dopants": {"Ag": {"effective_coordination_number": 3.65, "oxygen_bond_angstrom": 2.366, "share_of_its_oxygens_on_Si": 0.33, "share_of_its_oxygens_on_Hf": 0.67}, "Be": {"effective_coordination_number": 3.33, "oxygen_bond_angstrom": 1.603, "share_of_its_oxygens_on_Si": 0.14, "share_of_its_oxygens_on_Hf": 0.86}}, "Si_O_Si_bridges": 46, "oxygens_on_one_Si": 4, "O_O_bonds": 0}, "structure_from_the_learned_potentials": {"cell_angstrom": [10.5, 10.5, 28.0], "elements": "Si Si Si Si O Si O O O O O O O O Si O Si O O O O Si Si O Si O Si Si O Si O Si O O Si O O Si Si O Si O O O Si O Si O O O O O O O O Si O O O Si O O O O O O Si O O O Si O O O O Hf Hf Hf O O Hf O Hf O Hf O O Hf O O Hf Hf O O Hf Hf O O Hf Hf O O O O Hf O O Hf O Hf O O Hf O O O O O O O Hf O O O O Hf Hf O O O O O Hf Hf O O O O O O O O Hf Hf Ag O O O Ag Ag Ag Be Ag O O Be Ag", "tags": "1011010101001010100110011001000000101001000111001101111100101101010111101222222221111221111221211111112211122121212122121112112122111222121222221111111111111", "positions_angstrom": [[5.678, 9.832, 12.74], [0.029, 0.477, 6.162], [4.484, 1.051, 10.765], [1.52, 0.983, 9.836], [0.359, 4.674, 5.523], [9.467, 2.483, 10.962], [9.82, 3.483, 7.545], [8.784, 1.194, 11.744], [0.684, 6.24, 7.733], [7.101, 9.561, 11.939], [0.181, 1.954, 5.511], [3.672, 9.9, 7.814], [10.328, 7.547, 9.936], [10.15, 7.222, 5.534], [4.616, 3.82, 9.468], [7.643, 7.976, 5.612], [10.313, 6.162, 9.067], [6.54, 6.491, 7.41], [8.519, 3.264, 5.242], [6.349, 9.784, 7.568], [1.819, 8.258, 11.636], [5.299, 6.483, 8.422], [2.772, 0.63, 7.213], [4.096, 4.667, 16.115], [8.526, 10.085, 11.383], [7.267, 3.893, 7.464], [9.726, 9.904, 8.683], [3.293, 4.728, 11.967], [4.418, 3.445, 7.913], [9.18, 8.419, 6.038], [9.658, 9.838, 5.363], [4.358, 3.107, 6.343], [4.987, 6.878, 5.331], [2.139, 1.494, 8.441], [0.312, 4.945, 11.709], [1.559, 10.446, 6.371], [4.474, 8.732, 12.492], [0.732, 6.16, 6.103], [6.57, 6.749, 5.822], [5.106, 7.932, 9.115], [3.713, 6.039, 5.994], [9.44, 8.628, 7.658], [3.912, 6.239, 7.598], [5.126, 2.455, 10.223], [5.131, 9.493, 8.511], [3.651, 6.31, 11.894], [8.556, 4.02, 8.419], [9.779, 0.637, 7.607], [5.062, 0.788, 12.294], [10.41, 6.456, 12.276], [2.232, 6.563, 5.601], [0.433, 2.029, 10.455], [5.486, 5.214, 9.471], [9.715, 9.088, 11.993], [8.53, 3.103, 9.785], [0.232, 7.901, 11.475], [7.074, 5.351, 5.171], [8.817, 5.601, 8.742], [9.73, 3.74, 12.039], [9.993, 3.36, 5.934], [0.478, 5.077, 10.112], [2.832, 0.944, 10.825], [3.708, 4.437, 5.646], [0.656, 10.103, 9.542], [3.584, 1.677, 6.254], [1.716, 4.549, 12.423], [7.146, 3.866, 5.84], [3.348, 4.163, 10.452], [5.093, 10.347, 9.921], [8.554, 9.994, 9.78], [3.165, 7.743, 12.464], [5.812, 2.971, 5.609], [1.936, 6.163, 16.994], [0.56, 6.748, 22.776], [7.563, 6.748, 22.769], [4.063, 0.129, 21.298], [5.812, 2.794, 22.399], [7.562, 0.131, 21.3], [5.812, 4.264, 21.006], [9.315, 6.793, 20.813], [9.312, 2.794, 22.405], [4.178, 3.984, 13.114], [2.312, 7.032, 18.732], [7.855, 2.889, 18.357], [0.38, 9.623, 17.185], [5.814, 6.792, 20.813], [9.313, 4.265, 21.015], [4.847, 3.413, 14.916], [4.142, 1.642, 15.562], [3.57, 9.073, 15.621], [7.542, 9.626, 17.647], [7.563, 5.379, 21.296], [7.558, 3.942, 22.826], [0.539, 0.391, 19.189], [0.563, 5.381, 21.301], [7.272, 4.623, 17.351], [6.225, 0.81, 17.081], [7.534, 8.157, 19.025], [6.013, 1.908, 18.729], [2.169, 1.726, 18.692], [9.023, 8.342, 16.952], [4.045, 5.698, 18.99], [2.309, 1.545, 20.816], [2.311, 9.517, 21.015], [9.349, 1.632, 18.757], [0.351, 2.835, 18.396], [6.192, 9.897, 14.291], [0.56, 0.132, 21.302], [5.814, 1.542, 20.816], [5.607, 7.279, 18.659], [2.309, 6.796, 20.818], [7.6, 5.583, 19.177], [4.062, 5.38, 21.297], [5.456, 3.65, 18.019], [4.064, 6.746, 22.771], [0.562, 8.157, 18.551], [9.312, 9.516, 21.01], [4.063, 3.939, 22.824], [5.749, 8.89, 17.272], [5.813, 9.514, 21.009], [4.262, 10.41, 16.789], [7.58, 0.426, 19.238], [0.513, 3.805, 15.495], [0.562, 1.499, 22.776], [2.675, 3.545, 17.987], [9.238, 6.897, 18.625], [2.312, 2.793, 22.402], [9.272, 5.368, 17.201], [7.561, 9.19, 22.826], [0.559, 9.191, 22.827], [0.521, 5.64, 19.184], [6.852, 3.625, 15.399], [0.812, 4.551, 17.347], [2.311, 8.044, 22.403], [4.063, 9.188, 22.825], [0.563, 3.942, 22.829], [3.8, 8.314, 18.671], [7.563, 1.499, 22.775], [2.162, 0.373, 17.19], [4.062, 1.497, 22.77], [2.312, 4.266, 21.012], [9.312, 1.545, 20.819], [5.813, 8.042, 22.399], [9.311, 8.043, 22.399], [4.272, 6.909, 15.783], [6.2, 6.252, 17.051], [9.257, 0.421, 17.136], [2.571, 7.495, 13.948], [1.153, 5.825, 14.58], [7.071, 1.359, 14.859], [2.06, 2.34, 15.303], [4.036, 4.424, 17.776], [8.992, 3.569, 14.814], [0.896, 9.009, 15.46], [4.134, 0.925, 18.854], [2.27, 8.603, 14.991], [7.911, 8.717, 14.959]]}, "structure_after_r2SCAN": {"cell_angstrom": [10.5, 10.5, 28.0], "elements": "Si Si Si Si O Si O O O O O O O O Si O Si O O O O Si Si O Si O Si Si O Si O Si O O Si O O Si Si O Si O O O Si O Si O O O O O O O O Si O O O Si O O O O O O Si O O O Si O O O O Hf Hf Hf O O Hf O Hf O Hf O O Hf O O Hf Hf O O Hf Hf O O Hf Hf O O O O Hf O O Hf O Hf O O Hf O O O O O O O Hf O O O O Hf Hf O O O O O Hf Hf O O O O O O O O Hf Hf Ag O O O Ag Ag Ag Be Ag O O Be Ag", "tags": "1011010101001010100110011001000000101001000111001101111100101101010111101222222221111221111221211111112211122121212122121112112122111222121222221111111111111", "positions_angstrom": [[5.622, 9.902, 12.762], [0.029, 0.477, 6.162], [4.417, 1.08, 10.773], [1.488, 1.011, 9.832], [0.359, 4.674, 5.523], [9.432, 2.51, 10.947], [9.82, 3.483, 7.545], [8.742, 1.224, 11.73], [0.684, 6.24, 7.733], [7.026, 9.621, 11.914], [0.181, 1.954, 5.511], [3.672, 9.9, 7.814], [10.241, 7.586, 9.896], [10.15, 7.222, 5.534], [4.58, 3.862, 9.453], [7.643, 7.976, 5.612], [10.291, 6.19, 9.044], [6.54, 6.491, 7.41], [8.519, 3.264, 5.242], [6.378, 9.794, 7.647], [1.716, 8.392, 11.501], [5.299, 6.483, 8.422], [2.772, 0.63, 7.213], [3.465, 5.272, 15.784], [8.446, 10.134, 11.334], [7.267, 3.893, 7.464], [9.726, 9.904, 8.683], [3.183, 4.846, 11.877], [4.418, 3.445, 7.913], [9.18, 8.419, 6.038], [9.658, 9.838, 5.363], [4.358, 3.107, 6.343], [4.987, 6.878, 5.331], [2.139, 1.494, 8.441], [0.228, 4.999, 11.685], [1.559, 10.446, 6.371], [4.399, 8.8, 12.534], [0.732, 6.16, 6.103], [6.57, 6.749, 5.822], [5.084, 7.927, 9.125], [3.713, 6.039, 5.994], [9.44, 8.628, 7.658], [3.912, 6.239, 7.598], [5.014, 2.514, 10.27], [5.136, 9.501, 8.521], [3.442, 6.445, 11.962], [8.556, 4.02, 8.419], [9.779, 0.637, 7.607], [5.003, 0.847, 12.307], [10.368, 6.514, 12.247], [2.232, 6.563, 5.601], [0.403, 2.068, 10.451], [5.503, 5.217, 9.473], [9.614, 9.112, 11.982], [8.488, 3.108, 9.778], [0.147, 7.947, 11.419], [7.074, 5.351, 5.171], [8.817, 5.601, 8.742], [9.653, 3.789, 12.015], [9.993, 3.36, 5.934], [0.454, 5.124, 10.103], [2.764, 0.976, 10.86], [3.708, 4.437, 5.646], [0.626, 10.126, 9.567], [3.584, 1.677, 6.254], [1.63, 4.554, 12.374], [7.146, 3.866, 5.84], [3.282, 4.32, 10.363], [5.016, 10.364, 9.949], [8.525, 10.017, 9.749], [3.003, 7.931, 12.422], [5.812, 2.971, 5.609], [1.247, 6.765, 16.703], [-0.121, 7.442, 22.469], [6.882, 7.442, 22.462], [3.382, 0.823, 20.992], [5.131, 3.487, 22.092], [6.881, 0.825, 20.993], [5.131, 4.958, 20.699], [8.633, 7.486, 20.506], [8.63, 3.487, 22.099], [4.095, 4.116, 12.996], [1.655, 7.644, 18.405], [7.164, 3.531, 18.167], [-0.26, 10.219, 16.894], [5.132, 7.486, 20.506], [8.632, 4.958, 20.708], [4.396, 3.835, 14.925], [3.468, 2.177, 15.49], [2.927, 9.851, 15.188], [6.891, 10.208, 17.241], [6.882, 6.073, 20.989], [6.877, 4.635, 22.519], [-0.16, 1.035, 18.899], [-0.118, 6.075, 20.995], [6.679, 5.228, 17.088], [5.549, 1.383, 16.774], [6.865, 8.81, 18.696], [5.334, 2.495, 18.399], [1.492, 2.36, 18.392], [8.45, 8.95, 16.747], [3.394, 6.351, 18.701], [1.628, 2.238, 20.51], [1.63, 10.211, 20.708], [8.67, 2.241, 18.434], [-0.33, 3.476, 18.154], [6.193, 9.972, 14.291], [-0.121, 0.825, 20.995], [5.133, 2.235, 20.509], [4.969, 7.891, 18.339], [1.627, 7.489, 20.511], [6.91, 6.27, 18.896], [3.381, 6.074, 20.99], [4.769, 4.218, 17.632], [3.383, 7.44, 22.465], [-0.044, 8.821, 18.305], [8.63, 10.209, 20.703], [3.382, 4.632, 22.518], [5.1, 9.445, 16.964], [5.132, 10.207, 20.702], [3.561, 10.882, 16.618], [6.917, 1.021, 18.897], [-0.168, 4.246, 15.287], [-0.119, 2.192, 22.47], [2.009, 4.17, 17.702], [8.598, 7.56, 18.332], [1.631, 3.487, 22.095], [8.619, 6.001, 16.932], [6.88, 9.884, 22.52], [-0.122, 9.885, 22.52], [-0.148, 6.296, 18.895], [6.365, 4.193, 15.284], [0.106, 5.15, 17.038], [1.63, 8.737, 22.096], [3.382, 9.882, 22.519], [-0.119, 4.635, 22.522], [3.096, 8.99, 18.229], [6.881, 2.192, 22.469], [1.476, 0.926, 16.962], [3.38, 2.19, 22.464], [1.631, 4.96, 20.706], [8.63, 2.238, 20.512], [5.132, 8.736, 22.092], [8.63, 8.736, 22.092], [4.253, 7.667, 15.16], [5.567, 6.842, 16.765], [8.624, 1.046, 16.79], [2.262, 7.87, 13.873], [1.552, 5.769, 14.51], [6.791, 1.633, 14.554], [1.435, 2.829, 14.978], [3.357, 5.03, 17.417], [8.378, 3.925, 14.435], [0.292, 9.474, 15.183], [3.447, 1.54, 18.656], [1.716, 9.08, 14.713], [8.533, 9.344, 14.288]]}, "run_times": ["melt and quench of 2 cells with the learned potential PET-MAD, 64 runs (157 atoms): 2,013 to 5,368 s each on 4 vCPUs (AMD EPYC, Intel Xeon).", "r²SCAN relaxation, 124 runs (157 atoms): 107 to 749 s each on 16 vCPUs (AMD EPYC, Intel Xeon).", "HSE06 single point, 4 runs (157 atoms): 592 to 692 s each on 16 vCPUs (AMD EPYC)."]}